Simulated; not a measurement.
{"formula": "Sr3Ca5Mn5Ti3O24", "space_group": "P1", "property": "band gap and magnetic moments under pressure", "method": {"name": "r²SCAN+U (U = 1.7 eV on Mn and 1.4 eV on Ti), from cells of slightly less and more volume with the shape and atoms relaxed, at 0 K", "program": "dft", "known_error": "In our tests of r²SCAN on nine mostly stiff crystals without moments, the gap's dE/d ln V was on average 1.0 eV from the measured one and its dE/dP 7 meV per GPa, though a soft crystal's error per GPa can be many times that, and those tests say nothing of a magnet's slopes."}, "notes": ["The remaining notes are on the crystal's structure and ground state.", "In our tests on oxides, the gap in r²SCAN with a U missed measured ones by 0.5 eV on average, and was about as often too wide as too narrow.", "r²SCAN+U can choose the wrong magnetic order, or give one to a crystal that really has none."], "caution": "The crystal's structure or ground state is in some doubt; see the notes after the results.", "structure": {"cell": {"a": 7.587, "b": 7.586, "c": 7.594, "alpha": 90, "beta": 89.92, "gamma": 89.9}, "sites": [["Sr", "1a", 0, 0, 0], ["Sr", "1a", 0.0009, 0.5061, 0.9962], ["Sr", "1a", 0.4907, 0.0143, 0.0174], ["Ca", "1a", 0.0008, 0.9984, 0.4987], ["Ca", "1a", 0.001, 0.4927, 0.4996], ["Ca", "1a", 0.4908, 0.5228, 0.0246], ["Ca", "1a", 0.491, 0.02, 0.5241], ["Ca", "1a", 0.4928, 0.53, 0.5206], ["Mn", "1a", 0.2466, 0.2598, 0.2628], ["Mn", "1a", 0.2469, 0.2625, 0.7546], ["Mn", "1a", 0.2472, 0.7586, 0.2635], ["Mn", "1a", 0.247, 0.7604, 0.755], ["Mn", "1a", 0.7443, 0.7607, 0.7561], ["Ti", "1a", 0.7444, 0.2599, 0.2625], ["Ti", "1a", 0.7448, 0.2624, 0.7556], ["Ti", "1a", 0.745, 0.7594, 0.2635], ["O", "1a", -0.0023, 0.7891, 0.7315], ["O", "1a", 0.0012, 0.7344, 0.2921], ["O", "1a", 0.0012, 0.243, 0.7857], ["O", "1a", 0.0012, 0.2865, 0.2357], ["O", "1a", 0.2054, 0.2342, 0.5083], ["O", "1a", 0.2181, 0.0085, 0.2434], ["O", "1a", 0.2184, 0.5116, 0.7244], ["O", "1a", 0.2292, 0.7387, 0.0095], ["O", "1a", 0.2773, 0.5087, 0.2887], ["O", "1a", 0.275, 0.0101, 0.7735], ["O", "1a", 0.2819, 0.2875, 0.0072], ["O", "1a", 0.2799, 0.7876, 0.5103], ["O", "1a", 0.4906, 0.2301, 0.2934], ["O", "1a", 0.4909, 0.2828, 0.7159], ["O", "1a", 0.4913, 0.7745, 0.2397], ["O", "1a", 0.4952, 0.7208, 0.7822], ["O", "1a", 0.7158, 0.798, 0.5144], ["O", "1a", 0.7132, 0.2945, 0.008], ["O", "1a", 0.7201, 0.0067, 0.7857], ["O", "1a", 0.7213, 0.5093, 0.2985], ["O", "1a", 0.7619, 0.73, 0.0058], ["O", "1a", 0.7693, 0.0084, 0.2323], ["O", "1a", 0.7715, 0.5151, 0.7172], ["O", "1a", 0.7804, 0.224, 0.5091]], "relaxed_in": "r²SCAN+U (U = 1.7 eV on Mn and 1.4 eV on Ti)", "starting_structure": "a calculated one from the Alexandria database"}, "values": {"gap_slope_with_pressure_meV_per_GPa": 23.5, "gap_slope_with_log_volume_eV": -4.41, "least_direct_gap_slope_with_log_volume_eV": -4.41, "log_moment_slope_with_log_volume": 0.54, "hydrostatic_bulk_modulus_GPa": 188}, "ground_state": {"method": "r²SCAN+U", "program": "dft", "energy_above_hull_meV_per_atom": 26, "band_gap_eV": 1.27, "magnetic_order": "antiferromagnetic"}, "notes_on_the_results": {"notes": ["With 2% less and more volume (steps of 0.02 in ln V), and the shape and atoms relaxed, in the same magnetic order, the pressure changes by +3.93 and −3.59 GPa, which is a bulk modulus of 188 GPa. Each 1% of volume changes a by 0.31%, b by 0.34% and c by 0.35%, and the angles too.", "The r²SCAN+U gap changes by +87 meV when squeezed and by −89 meV when stretched, so dE/d ln V is −4.41 eV and dE/dP is 23.5 meV per GPa.", "The gap stays direct, so the least direct gap has nearly the same slope.", "The integral of the spin density's size, which is 0.40 μB per atom, changes by −1.03% when squeezed and by +1.12% when stretched, so d ln m/d ln V is 0.54.", "The remaining notes are on the crystal's structure and ground state.", "In rougher runs, whose k-points may differ, another magnetic order lies only 1.8 meV per Mn above the one that is given, and has a gap in r²SCAN+U that is about 0.5 eV narrower."]}, "run_times": {"this_property": ["r²SCAN+U relaxation in a fixed cell, 9 runs (80 atoms, 50 k-points, spin-polarised): from 6.0 min (6 steps) to 20 min (5 steps) on 16 vCPUs, summing to 1.7 h.", "r²SCAN+U single point with band energies, 3 runs (80 atoms, 50 k-points, bands at 28 k-points, spin-polarised): 3.0 to 8.0 min each on 16 vCPUs, summing to 18 min.", "Together these used 32 vCPU-hours."]}}